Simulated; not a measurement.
{"material": "HfO2 with Mg on 3.12% of the cation sites and W on 3.12% of the cation sites, stress-free", "series": ["Fluorite oxides with 1 Mg on cation sites and 1 W on cation sites, in a cell of 32 formula units, stress-free: the host changes", "HfO2 with 1 X on cation sites and 1 W on cation sites, in a cell of 32 formula units, stress-free: the element X changes", "HfO2 with n Mg on cation sites and n W on cation sites, in a cell of 32 formula units, stress-free: the number n changes"], "method": "Plane-wave PAW DFT in our DFT code, with static nuclei, in a neutral periodic cell of 32 formula units, Hf30MgWO64. Structures were searched with the learned potential PET-MAD, which also proposed the steps, and relaxed on r²SCAN+rVV10's forces at the k-point (¼, ¼, ¼). Values in r²SCAN, PBEsol and LDA are each relaxed again in that functional, on its own lattice, and HSE06's are single points on the r²SCAN+rVV10 structures. Energies, gaps and charges are taken on four k-points that include Γ, after a search for lower electronic states, which also tries spin in the main method, and in the others if the gap is narrow. A gap is between the last filled and the first empty level there, a defect's included. The smooth cutoff is centred at 570 eV, or 510 eV in HSE06. The cell's edges are free and its angles held. The polar phase's long axis is a, its polar and spacer layers alternate along b, and its polar axis is c. Space groups are those of the pure oxides. The starting state was tested for a plateau by relaxing its atoms further, towards 0.001 eV/Å, and then its cell if they moved, and any fall of over 0.5 meV per formula unit was kept. The reversed states and any minimum on a route weren't tested so. The cations are in one fixed quasi-random arrangement. Coordinations are Hoppe's effective ones, with their weighted bond lengths. The dopants' and vacancies' sites aren't searched again in the reversed state, so it can differ in energy. Uniform reversal is a climbing elastic band on which the rows of anions along c are held in step, as is the ions' net shift along a and b. The atoms are otherwise free. A barrier is its top over the starting state. That top wasn't tested for a second unstable direction, so a lower way may lie beside it. The polarisation is half the charge that a reversal moves along c, by Berry phases. Those phases, and the images' and the reversed state's energies, are at (¼, ¼, ¼). The steepest slope is the field along c at which the band's own path would run downhill throughout. Nothing is relaxed in a field, so it only estimates the intrinsic coercive field. Real films switch by nuclei and moving walls, at lower fields. The free path holds no atoms, and its barrier depends on the cell's size. It was searched with PET-MAD, on which its way between the saddles rests. The other methods have only the saddle that is highest in the main one.", "known_errors": ["The checks against measurements give mean differences, for r²SCAN+rVV10 unless another method is named. Our marks were set beforehand. A value's is in brackets, and changes between compositions or stresses have to be within 50% of their size, with 80% going the right way.", "The polarisation by the tetragonal route, against spontaneous ones inferred from Y-doped HfO2 films: 12% off on 3 values (mark 20%). This met our marks.", "That polarisation, against √3 times the remanent one of (111) HfO2 films with Ce, Y or Zr: 2.1 times as large on 5 values (mark 20%); the changes are 46% off; 2 of 2 go the right way. This missed our marks. A remanent value counts only the part of a film that is polar and switches.", "The steepest slope of a uniform reversal's energy against its polarisation, on the route where it's least, against the coercive fields along c of (111) HfO2 films with Ce, Y or Zr: 7.7 times as large on 5 values (mark 50%). This missed our marks. Films switch by nuclei and moving walls.", "Barriers have no measured values. Other dopants weren't checked, nor the effects of vacancies or strain.", "VASP's r²SCAN+rVV10 differs by 4% on 22 barriers (of 74 meV per formula unit on average).", "In undoped crystals, on 24 barriers (of 106 meV per formula unit on average), the differences from the RPA are 5% for r²SCAN+rVV10, 7% for r²SCAN, 5% for PBEsol, 9% for LDA and 12% for HSE06.", "The free path is searched twice, the second time harder, and the lower sound one is kept. ", "Our DFT code warns that the Berry phases' mesh is coarse, but 2×2×4 k-points changed 15 polarisations by 0.3% at most.", "Another quasi-random arrangement of the dopants changed 48 uniform barriers by 11% on average, and 37 meV per formula unit at most."], "starting_state": {"r²SCAN+rVV10": {"a_b_c_A": [5.226, 5.009, 5.039], "volume_per_cation_site_A3": 32.98, "by_element": {"Mg": {"coordination": 6.3, "bond_A": 2.158, "bader_charge_e": 1.78}, "Hf": {"coordination": 6.7, "bond_A": 2.128, "bader_charge_e": 2.73}, "W": {"coordination": 6.4, "bond_A": 1.973, "bader_charge_e": 3.14}, "O": {"coordination": 3.4, "bond_A": 2.119, "bader_charge_e": -1.36}}, "mean_anion_shifts_from_fluorite_A": {"tetragonal_along_a": 0.353, "polar_along_c": 0.282, "antipolar_along_c": 0.286}}, "gap_eV": {"r²SCAN+rVV10": 2.74, "HSE06": 3.78}}, "uniform_reversal": {"by the tetragonal structure": {"motion": "The threefold oxygens go back through their fluorite sites, and the same layers end polar.", "barrier_meV_per_formula_unit": {"r²SCAN+rVV10": 75.1, "r²SCAN": 73.4, "PBEsol": 70.0, "LDA": 70.2, "HSE06": 67.9}, "polarisation_uC_per_cm2": {"r²SCAN+rVV10": 53.5, "r²SCAN": 51.2, "PBEsol": 53.7, "LDA": 56.5}, "steepest_slope_as_a_field_there_and_back_MV_per_cm": {"r²SCAN+rVV10": [16.0, 16.5], "r²SCAN": [13.8, 15.2], "PBEsol": [15.9, 16.2], "LDA": [17.2, 16.5]}, "reversed_state's_energy_meV_per_formula_unit": {"r²SCAN+rVV10": -1.3, "r²SCAN": -1.5, "PBEsol": -1.0, "LDA": -0.7}, "r²SCAN+rVV10": {"tetragonal_minimum": "none, so the band may pass by other structures", "anions'_mean_travel_against_the_cations_A": 0.563, "effective_charge_of_an_anion_over_that_travel_e": -1.96, "images": {"charge_switched_uC_per_cm2": [0.0, 7.3, 17.0, 28.1, 41.5, 52.4, 55.6, 66.4, 76.5, 85.3, 92.8, 99.8, 107.0], "energy_meV_per_formula_unit": [0.0, 8.7, 38.4, 64.6, 72.0, 72.7, 73.5, 75.2, 70.6, 53.1, 28.6, 7.4, -1.3], "largest_force_left_eV_per_A": 0.07}}, "top": {"r²SCAN+rVV10": {"a_b_c_A": [5.201, 5.048, 5.04], "volume_per_cation_site_A3": 33.08, "by_element": {"Mg": {"coordination": 6.2, "bond_A": 2.169, "bader_charge_e": 1.78}, "Hf": {"coordination": 6.4, "bond_A": 2.125, "bader_charge_e": 2.74}, "W": {"coordination": 4.8, "bond_A": 1.89, "bader_charge_e": 3.13}, "O": {"coordination": 3.1, "bond_A": 2.114, "bader_charge_e": -1.36}}, "mean_anion_shifts_from_fluorite_A": {"tetragonal_along_a": 0.292, "polar_along_c": -0.062, "antipolar_along_c": -0.04}}, "gap_eV": {"r²SCAN+rVV10": 3.05, "HSE06": 4.1}}}, "with the layers changing roles": {"motion": "The spacer layers turn polar as the polar ones turn into spacers. Halfway is the Pbcn structure, or the tetragonal one where the antipolar shift vanishes.", "barrier_meV_per_formula_unit": {"r²SCAN+rVV10": 70.7, "r²SCAN": 43.0, "PBEsol": 69.5, "HSE06": 29.8}, "HSE06_along_the_band": {"about": "The r²SCAN+rVV10 top is image 8, where the start is 0. HSE06 was run on each inner image whose r²SCAN+rVV10 energy over the start is positive and exceeds 80% of HSE06's at that top, and its highest counts as its top. Its own path wasn't relaxed.", "energy_by_image_meV_per_formula_unit": {"2": 21.9, "3": 29.8, "4": 25.0, "5": -0.3, "6": -20.3, "7": -0.4, "8": 26.5, "9": 29.6, "10": 18.9}}, "polarisation_uC_per_cm2": {"r²SCAN+rVV10": 53.4, "r²SCAN": 51.0, "PBEsol": 53.6, "LDA": 56.4}, "steepest_slope_as_a_field_there_and_back_MV_per_cm": {"r²SCAN+rVV10": [12.8, 12.9], "r²SCAN": [18.5, 18.3], "PBEsol": [13.3, 13.1], "LDA": [17.2, 17.4]}, "reversed_state's_energy_meV_per_formula_unit": {"r²SCAN+rVV10": -1.1, "r²SCAN": -1.3, "PBEsol": -0.8, "LDA": -0.8}, "antipolar_shift_near_halfway_A": {"r²SCAN+rVV10": 0.4, "r²SCAN": 0.41, "PBEsol": 0.4, "LDA": 0.37}, "r²SCAN+rVV10": {"anions'_mean_travel_against_the_cations_A": 0.562, "effective_charge_of_an_anion_over_that_travel_e": -1.96, "images": {"charge_switched_uC_per_cm2": [0.0, 10.2, 21.2, 31.3, 39.2, 48.7, 53.5, 58.6, 67.8, 75.7, 85.9, 97.0, 106.8], "energy_meV_per_formula_unit": [0.0, 14.4, 43.2, 63.7, 69.8, 58.8, 48.0, 58.6, 70.8, 63.2, 40.4, 12.2, -1.1], "largest_force_left_eV_per_A": 0.05}}, "top": {"r²SCAN+rVV10": {"a_b_c_A": [5.507, 4.978, 5.117], "volume_per_cation_site_A3": 35.07, "by_element": {"Mg": {"coordination": 5.9, "bond_A": 2.107, "bader_charge_e": 1.77}, "Hf": {"coordination": 5.8, "bond_A": 2.084, "bader_charge_e": 2.73}, "W": {"coordination": 5.6, "bond_A": 1.908, "bader_charge_e": 3.18}, "O": {"coordination": 2.9, "bond_A": 2.074, "bader_charge_e": -1.36}}, "mean_anion_shifts_from_fluorite_A": {"tetragonal_along_a": 0.488, "polar_along_c": -0.084, "antipolar_along_c": 0.32}}, "gap_eV": {"r²SCAN+rVV10": 3.3, "HSE06": 4.36}}}, "across the cation planes": {"motion": "The threefold oxygens go on through a plane of cations, by the Pbcm structure. That moves charge the opposite way to the other two routes.", "barrier_meV_per_formula_unit": {"r²SCAN+rVV10": 163.6, "r²SCAN": 176.7, "PBEsol": 163.8, "LDA": 159.8, "HSE06": 193.2}, "polarisation_uC_per_cm2": {"r²SCAN+rVV10": 69.0, "r²SCAN": 70.7, "PBEsol": 68.8, "LDA": 68.2}, "steepest_slope_as_a_field_there_and_back_MV_per_cm": {"r²SCAN+rVV10": [18.1, 18.1], "r²SCAN": [19.0, 19.1], "PBEsol": [19.2, 20.4], "LDA": [19.4, 20.4]}, "reversed_state's_energy_meV_per_formula_unit": {"r²SCAN+rVV10": -1.0, "r²SCAN": -1.2, "PBEsol": -0.7, "LDA": -0.6}, "r²SCAN+rVV10": {"anions'_mean_travel_against_the_cations_A": 0.698, "effective_charge_of_an_anion_over_that_travel_e": -2.04, "images": {"charge_switched_uC_per_cm2": [0.0, 8.5, 19.7, 34.0, 50.9, 69.6, 87.8, 104.1, 118.1, 129.4, 138.1], "energy_meV_per_formula_unit": [0.0, 11.4, 46.4, 98.7, 145.0, 163.5, 144.8, 97.5, 45.5, 10.5, -1.0], "largest_force_left_eV_per_A": 0.08}}, "top": {"r²SCAN+rVV10": {"a_b_c_A": [5.247, 4.959, 4.951], "volume_per_cation_site_A3": 32.21, "by_element": {"Mg": {"coordination": 5.7, "bond_A": 2.125, "bader_charge_e": 1.77}, "Hf": {"coordination": 6.2, "bond_A": 2.115, "bader_charge_e": 2.72}, "W": {"coordination": 5.7, "bond_A": 1.93, "bader_charge_e": 3.12}, "O": {"coordination": 3.1, "bond_A": 2.094, "bader_charge_e": -1.35}}, "mean_anion_shifts_from_fluorite_A": {"tetragonal_along_a": 0.368, "polar_along_c": 0.621, "antipolar_along_c": 0.62}}, "gap_eV": {"r²SCAN+rVV10": 2.7, "HSE06": 3.72}}}}, "easiest_uniform_route": {"r²SCAN+rVV10": "with the layers changing roles", "r²SCAN": "with the layers changing roles", "PBEsol": "with the layers changing roles or by the tetragonal structure (within 2 meV)", "LDA": "by the tetragonal structure", "HSE06": "with the layers changing roles"}, "lowest_free_path_found": {"search": "PET-MAD relaxed 14 paths, towards 3 reversed states. The one that was kept, by its r²SCAN+rVV10 top, began as the route across the cation planes, taken by single rows of oxygen. It has 6 high summits in PET-MAD, of which r²SCAN+rVV10 refined 1.", "barrier_meV_per_formula_unit": {"r²SCAN+rVV10": 56.9, "PBEsol": 56.0, "LDA": 55.9}, "PET-MAD": {"deepest_well_on_the_way_under_both_polar_states_meV_per_formula_unit": 8}, "r²SCAN+rVV10": {"barrier_eV_per_cell": 1.82, "barrier_over_the_lowest_uniform_one": 0.8, "rows_of_oxygen_at_the_top": {"under a fifth of the way": 5, "on their way": 3, "over four fifths of the way": 0}}, "top": {"r²SCAN+rVV10": {"a_b_c_A": [5.214, 4.982, 5.041], "volume_per_cation_site_A3": 32.74, "by_element": {"Mg": {"coordination": 6.3, "bond_A": 2.154, "bader_charge_e": 1.78}, "Hf": {"coordination": 6.6, "bond_A": 2.126, "bader_charge_e": 2.73}, "W": {"coordination": 6.4, "bond_A": 1.973, "bader_charge_e": 3.13}, "O": {"coordination": 3.3, "bond_A": 2.116, "bader_charge_e": -1.35}}, "mean_anion_shifts_from_fluorite_A": {"tetragonal_along_a": 0.345, "polar_along_c": 0.448, "antipolar_along_c": 0.455}}, "gap_eV": {"r²SCAN+rVV10": 2.84, "HSE06": 3.89}}}, "changes": {"from": "HfO2, stress-free", "the barrier to uniform reversal by the tetragonal structure, in meV per formula unit": {"r²SCAN+rVV10": -10.5, "r²SCAN": -11.2, "PBEsol": -9.8, "LDA": -8.7, "HSE06": -12.3, "methods_agree_on_the_sign": "yes"}, "the barrier to uniform reversal with the layers changing roles, in meV per formula unit": {"r²SCAN": -22.5, "HSE06": -22.2, "methods_agree_on_the_sign": "yes"}, "the barrier to uniform reversal across the cation planes, in meV per formula unit": {"r²SCAN+rVV10": -4.1, "r²SCAN": -5.3, "PBEsol": -6.7, "LDA": -6.4, "HSE06": -6.9, "methods_agree_on_the_sign": "yes"}, "the barrier on the lowest free path found, in meV per formula unit": {"r²SCAN+rVV10": -4.0, "PBEsol": -4.0, "LDA": -3.8, "methods_agree_on_the_sign": "yes"}, "the polarisation that reverses by the tetragonal structure, in μC/cm²": {"r²SCAN+rVV10": -0.4, "r²SCAN": -1.0, "PBEsol": -0.7, "LDA": -0.4, "methods_agree_on_the_sign": "yes"}, "the polarisation that reverses across the cation planes, in μC/cm²": {"r²SCAN+rVV10": 0.8, "r²SCAN": 1.4, "PBEsol": 1.1, "LDA": 0.8, "methods_agree_on_the_sign": "yes"}}, "r²SCAN+rVV10_structure_at_the_top_with_the_layers_changing_roles": {"cell_A": [[11.014, 0.0, 0.0], [0.0, 9.956, 0.0], [0.0, 0.0, 10.234]], "fractional_positions": {"Mg": "0.0265 0.0005 0.0201", "Hf": "0.0291 0.9956 0.5269; 0.9672 0.2429 0.2659; 0.9812 0.2504 0.7739; 0.0191 0.4981 0.0180; 0.0204 0.4963 0.5310; 0.9724 0.7550 0.2685; 0.9791 0.7648 0.7859; 0.2152 0.0008 0.2680; 0.2230 0.9951 0.7812; 0.2707 0.2493 0.0181; 0.2814 0.2498 0.5271; 0.2298 0.4982 0.7728; 0.2678 0.7586 0.0247; 0.2776 0.7574 0.5314; 0.5187 0.0022 0.0226; 0.5285 0.9917 0.5266; 0.4753 0.2492 0.2780; 0.4805 0.2558 0.7750; 0.5259 0.5022 0.0186; 0.5294 0.4953 0.5289; 0.4770 0.7510 0.2660; 0.4765 0.7566 0.7783; 0.7226 0.0001 0.2724; 0.7302 0.9922 0.7774; 0.7768 0.2459 0.0206; 0.7787 0.2543 0.5279; 0.7199 0.4999 0.2718; 0.7326 0.4957 0.7754; 0.7742 0.7582 0.0208; 0.7811 0.7519 0.5255", "W": "0.2118 0.4994 0.2729", "O": "0.1700 0.1173 0.1114; 0.0725 0.1091 0.3624; 0.1839 0.1022 0.6091; 0.0798 0.1087 0.8546; 0.0774 0.3885 0.1797; 0.1771 0.3872 0.4141; 0.0997 0.3692 0.6650; 0.1593 0.3781 0.9216; 0.1747 0.6053 0.1206; 0.0719 0.6001 0.3560; 0.1807 0.6034 0.6078; 0.0771 0.6072 0.8610; 0.0879 0.8744 0.1754; 0.1707 0.8792 0.4264; 0.0968 0.8714 0.6717; 0.1496 0.8664 0.9187; 0.4210 0.1513 0.1093; 0.3232 0.1424 0.3604; 0.4322 0.1450 0.6105; 0.3274 0.1449 0.8595; 0.3154 0.3847 0.1818; 0.4223 0.3679 0.4256; 0.3488 0.3792 0.6685; 0.4088 0.3788 0.9206; 0.4225 0.6452 0.1048; 0.3117 0.6244 0.3504; 0.4292 0.6436 0.6136; 0.3240 0.6461 0.8627; 0.3359 0.8753 0.1734; 0.4201 0.8573 0.4245; 0.3447 0.8792 0.6707; 0.3993 0.8820 0.9206; 0.6678 0.1103 0.1090; 0.5718 0.1041 0.3606; 0.6821 0.1005 0.6090; 0.5752 0.1057 0.8592; 0.5734 0.3849 0.1744; 0.6681 0.3766 0.4211; 0.6015 0.3678 0.6694; 0.6603 0.3759 0.9217; 0.6710 0.6140 0.1112; 0.5690 0.6071 0.3636; 0.6825 0.6038 0.6111; 0.5775 0.6069 0.8548; 0.5822 0.8817 0.1722; 0.6691 0.8784 0.4234; 0.5943 0.8710 0.6723; 0.6488 0.8710 0.9209; 0.9171 0.1379 0.1073; 0.8216 0.1419 0.3629; 0.9318 0.1449 0.6101; 0.8223 0.1504 0.8495; 0.8286 0.3712 0.1722; 0.9227 0.3653 0.4232; 0.8521 0.3852 0.6656; 0.9089 0.3758 0.9190; 0.9244 0.6437 0.1054; 0.8248 0.6371 0.3635; 0.9336 0.6486 0.6149; 0.8283 0.6440 0.8610; 0.8282 0.8642 0.1811; 0.9205 0.8693 0.4244; 0.8465 0.8780 0.6703; 0.8975 0.8857 0.9208"}}, "run_times": ["tighter r²SCAN+rVV10 relaxations of the phases in our DFT code, 15 runs (96 atoms): 59 to 405 s each on 8 vCPUs (AMD EPYC 9755).", "one route's r²SCAN+rVV10 relaxations and elastic bands in our DFT code, with starts and steps from PET-MAD, 3 runs (96 atoms): 983 to 2,042 s each on 8 vCPUs (AMD EPYC 9755).", "a search for paths with PET-MAD, and its r²SCAN+rVV10 saddles in our DFT code, 2 runs (96 atoms): 1,323 to 2,013 s each on 16 vCPUs (AMD EPYC 9755).", "r²SCAN+rVV10 single points in our DFT code, with a search for lower electronic states and Bader charges (96 atoms): 2,260 s on 8 vCPUs (AMD EPYC 9755).", "the phases, bands and saddle relaxed again in r²SCAN, in our DFT code, with steps from PET-MAD (96 atoms): 2,620 s on 8 vCPUs (AMD EPYC 9755).", "tighter r²SCAN relaxations of the phases in our DFT code (96 atoms): 311 s on 8 vCPUs (AMD EPYC 9755).", "r²SCAN single points in our DFT code, with a search for lower electronic states (96 atoms): 1,093 s on 8 vCPUs (AMD EPYC 9755).", "the phases, bands and saddle relaxed again in PBEsol, in our DFT code, with steps from PET-MAD (96 atoms): 1,794 s on 8 vCPUs (AMD EPYC 9755).", "tighter PBEsol relaxations of the phases in our DFT code (96 atoms): 205 s on 8 vCPUs (AMD EPYC 9755).", "PBEsol single points in our DFT code, with a search for lower electronic states (96 atoms): 289 s on 8 vCPUs (AMD EPYC 9755).", "the phases, bands and saddle relaxed again in LDA, in our DFT code, with steps from PET-MAD (96 atoms): 2,759 s on 8 vCPUs (AMD EPYC 9755).", "tighter LDA relaxations of the phases in our DFT code (96 atoms): 175 s on 8 vCPUs (AMD EPYC 9755).", "LDA single points in our DFT code, with a search for lower electronic states (96 atoms): 204 s on 8 vCPUs (AMD EPYC 9755).", "HSE06 single points in our DFT code, with a search for lower electronic states, 2 runs (96 atoms): 73 to 89 s each on one H100.", "r²SCAN+rVV10 single points in our DFT code, with a search for lower electronic states and Berry phases (96 atoms): 3,445 s on 8 vCPUs (AMD EPYC 9755).", "r²SCAN single points in our DFT code, with a search for lower electronic states and Berry phases (96 atoms): 3,624 s on 8 vCPUs (AMD EPYC 9755).", "PBEsol single points in our DFT code, with a search for lower electronic states and Berry phases (96 atoms): 689 s on 8 vCPUs (AMD EPYC 9755).", "LDA single points in our DFT code, with a search for lower electronic states and Berry phases (96 atoms): 823 s on 8 vCPUs (AMD EPYC 9755).", "r²SCAN+rVV10 single points in our DFT code, with a search for lower electronic states, 2 runs (96 atoms): 308 to 377 s each on 8 vCPUs (AMD EPYC 9755)."]}